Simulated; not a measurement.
{"formula": "Mo2TeS3", "space_group": "P3m1", "property": "electric field gradients and quadrupole couplings", "method": {"name": "r²SCAN+rVV10", "program": "dft", "known_error": "In our tests on 74 crystals, 83 quadrupole couplings of various elements lay typically 10% from the measured ones, and within 25% four times in five, though small ones can be far off."}, "notes": ["The gradients are for atoms at rest. Vzz is the tensor's principal value of largest size. A coupling is the size of eQVzz/h, for the isotope's tabulated quadrupole moment Q (Stone, IAEA, INDC(NDS)-0833, 2021). A site's number counts its element's sites in the structure's order.", "Spin–orbit coupling is left out, which can move the gradients at and beside Te. In our tests it moved some heavy elements' by next to nothing, and Bi's in Bi₂Se₃ by over half."], "caution": "The crystal's structure or ground state is in some doubt; see the notes after the results.", "structure": {"cell": {"a": 3.259, "c": 12.854}, "sites": [["Mo", "1a", 0, 0, 0], ["Mo", "1b", "1/3", "2/3", 0.4737], ["Te", "1a", 0, 0, 0.624], ["S", "1a", 0, 0, 0.3572], ["S", "1b", "1/3", "2/3", 0.1192], ["S", "1b", "1/3", "2/3", 0.8811]], "relaxed_in": "r²SCAN+rVV10", "starting_structure": "a calculated one from the Materials Project"}, "values": {"sites": {"Mo1": {"Vzz_1e21_V_per_m2": -8.66, "asymmetry": 0.0, "isotope": "95Mo", "quadrupole_coupling_size_MHz": 4.61, "highest_NQR_line_MHz": 1.38}, "Mo2": {"Vzz_1e21_V_per_m2": -4.32, "asymmetry": 0.0, "isotope": "95Mo", "quadrupole_coupling_size_MHz": 2.3, "highest_NQR_line_MHz": 0.689}, "Te": {"Vzz_1e21_V_per_m2": -20.1, "asymmetry": 0.0}, "S1": {"Vzz_1e21_V_per_m2": -4.99, "asymmetry": 0.0, "Vzz_axis": "along c", "isotope": "33S", "quadrupole_coupling_size_MHz": 8.37, "highest_NQR_line_MHz": 4.18}, "S2": {"Vzz_1e21_V_per_m2": -6.02, "asymmetry": 0.0, "Vzz_axis": "along c", "isotope": "33S", "quadrupole_coupling_size_MHz": 10.1, "highest_NQR_line_MHz": 5.05}, "S3": {"Vzz_1e21_V_per_m2": -5.63, "asymmetry": 0.0, "Vzz_axis": "along c", "isotope": "33S", "quadrupole_coupling_size_MHz": 9.44, "highest_NQR_line_MHz": 4.72}}}, "ground_state": {"method": "r²SCAN+rVV10", "program": "dft", "energy_above_hull_meV_per_atom": 55, "magnetic_order": "none"}, "notes_on_the_results": {"notes": ["By Löwdin's projections, S1's p orbital along the axis of Vzz holds 1.55 electrons, and the two across it 1.39 each on average; S2's p orbital along the axis of Vzz holds 1.54 electrons, and the two across it 1.38 each on average; S3's p orbital along the axis of Vzz holds 1.57 electrons, and the two across it 1.40 each on average. These counts move charge from anions to cations, so they compare only between sites with like neighbours, and to about 0.03 electron. In our tests an imbalance of under 0.2 electron followed the gradient poorly.", "The remaining notes are on the crystal's structure and ground state.", "Learned potentials relaxed some other structures of this formula and put them higher, and DFT didn't calculate them, so one may still be lower.", "In r²SCAN+rVV10, a gap as narrow as this crystal's is often half the real one, or less."]}, "run_times": {"this_property": ["r²SCAN+rVV10 single point with electric field gradients (6 atoms, 432 k-points): 11 s on 4 vCPUs (AMD EPYC).", "r²SCAN+rVV10 single point (6 atoms, 432 k-points): 15 s on 4 vCPUs (AMD EPYC).", "Together these used 1.7 vCPU-minutes."]}}